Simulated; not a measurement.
{"material": "P4/nmm Ta₂Se(001) on Fddd TiSi₂(001)", "family": "joints between two conductors", "design": {"substrate": "TiSi2", "film": "Ta2Se", "fit": 1}, "method": "One abrupt interface between two stoichiometric slabs in vacuum, at 0 K, with the film strained to the substrate. Each crystal was relaxed beforehand in r²SCAN+rVV10 in VASP. The learned potential PET-MAD ranked its faces and endings, and with D3 chose the arrangement, and but for a ferromagnet set the film's thinning and inner displacements and each slab's far face, which DFT holds as they are. r²SCAN+rVV10 in our DFT code (PAW, 480 eV, dipole correction) relaxed up to 6 Å on each side of the interface, and the same atoms of each slab alone, for up to three pairs of endings. The values are those of the pair with the highest work of separation less what its two cuts cost in the potential.", "check_against_measurements": {"summary": "The works were compared with published values for 30 pairs. The 6 pairs of solid elements, whose values rest on estimated surface energies, were 0.27 J/m² off (root mean square), but the 24 of a metal on a carbide, nitride or boride, mostly measured as liquid drops and then raised by 28% (the median by which the solid metals' calculated surface energies exceed their liquids' measured surface tensions), were 1.3 J/m² too high on average, and their differences hardly beat predicting none (1.15 against 1.26 J/m²). The work functions of 41 faces, nearly all of elements, were 0.31 eV off, and 0.11 eV too low on average. Works between other compounds, and the distance, are unchecked. About a fifth of the library was added after this comparison: most of its magnets, ordered alloys and semimetals, every crystal of over 24 atoms, and those with Pr, Nd or a noble gas.", "properties": {"work of separation": {"bar": "missed, with an error in a change of 1.18 J/m², against a bar of 0.45 and 1.44 for predicting no change", "least_change_taken_as_resolved": "1.45 J/m²"}, "contact potential": {"bar": "missed, with an error in a change of 0.41 eV, against a bar of 0.30 and 0.82 for predicting no change", "least_change_taken_as_resolved": "0.45 eV"}}}, "warnings": ["Nothing tests whether the two crystals would react, or whether this interface could be grown. Other faces, endings or oxygen contents can give very different values."], "substrate": {"formula": "TiSi2", "space_group": "Fddd", "lattice_lengths_A": [4.777, 8.226, 8.508], "face": "(001)", "cells_in_the_ending": 1, "outer_planes_before_relaxing": "TiSi₂, TiSi₂ at 2.1 Å", "bare_work_function_eV": 3.65}, "film": {"formula": "Ta2Se", "space_group": "P4/nmm", "lattice_lengths_A": [3.366, 3.366, 9.98], "face": "(001)", "cells_in_the_ending": 1, "outer_planes_before_relaxing": "Se, Ta at 1.2 Å, Ta at 2.8 Å", "bare_work_function_eV": 3.86}, "fit": "5 cells of Ta₂Se(001) on 3 of TiSi₂(001), with [110] along [100], in 58.9 Å² and 114 atoms; the film is strained by +3.7% and +0.4% in the plane and −0.9% along its normal", "values": {"work_of_separation_J_per_m2": 0.72, "shortest_distance_across_A": 2.83, "contact_potential_eV": 0.2}, "standard_errors": {}, "definitions": {"work_of_separation_J_per_m2": "The energy to part the interface into two relaxed slabs, with the film still strained.", "shortest_distance_across_A": "The shortest distance between an atom of the substrate and one of the film.", "contact_potential_eV": "The film's work function less the substrate's, on the bare faces that join."}, "search": ["the learned potential PET-MAD, with D3's dispersion, relaxed 32 placings, and has a work of separation of 1.03 J/m² for this one", "TiSi₂ ends, before relaxing and in one cell of its face, in TiSi₂, TiSi₂ at 2.1 Å", "Ta₂Se ends, before relaxing and in one cell of its face, in Se, Ta at 1.2 Å, Ta at 2.8 Å"], "other_endings": [], "bonding": "shortest distance across 2.83 Å (Se–Ti, the film's atom first); contacts within 1.17 times their covalent radii and 0.7 Å of both atoms' shortest: Se–Ti 6.8 per nm² at 2.83–3.02 Å", "structure": {"cell_A": [[-2.399, 4.131, 0.0], [-9.471, -8.262, 0.0], [0.0, 0.0, 43.2]], "symbols": "Ti Si Si Ti Si Si Ti Si Si Ti Si Si Ti Si Si Ti Si Si Ti Si Si Ti Si Si Ti Si Si Ti Si Si Ti Si Si Ti Si Si Ti Si Si Ti Si Si Ti Si Si Ti Si Si Ti Si Si Ti Si Si Se Ta Ta Ta Ta Se Se Ta Ta Ta Ta Se Se Ta Ta Ta Ta Se Se Ta Ta Ta Ta Se Se Ta Ta Ta Ta Se Se Ta Ta Ta Ta Se Se Ta Ta Ta Ta Se Se Ta Ta Ta Ta Se Se Ta Ta Ta Ta Se Se Ta Ta Ta Ta Se", "substrate_atoms": 54, "positions_from_the_learned_potential_A": [[-4.76, -0.0, 6.56], [-4.73, -2.64, 6.58], [-2.38, -1.49, 6.58], [-4.74, -4.13, 8.66], [-4.78, -1.38, 8.69], [-4.74, 1.38, 8.69], [-3.56, -2.07, 10.79], [-1.16, -0.66, 10.79], [-5.96, -3.47, 10.79], [-3.58, 2.06, 12.89], [-5.98, 0.66, 12.91], [-3.53, -0.67, 12.91], [-4.75, -0.03, 15.02], [-4.71, -2.79, 15.04], [-2.39, -1.4, 15.03], [-2.34, -0.03, 17.23], [-4.69, -1.52, 17.09], [-4.65, 1.43, 17.08], [-0.0, -0.0, 6.56], [-2.38, 1.49, 6.58], [-9.5, -5.62, 6.58], [-2.38, -0.0, 8.66], [-2.42, 2.75, 8.69], [-9.45, -6.89, 8.69], [-1.2, 2.07, 10.79], [-8.28, -4.79, 10.79], [-3.6, 0.66, 10.79], [-8.29, -6.19, 12.88], [-1.23, 0.67, 12.89], [-10.65, -4.8, 12.88], [-11.87, -4.13, 14.97], [-2.37, 1.35, 15.0], [-9.51, -5.48, 14.97], [-9.53, -4.11, 17.16], [-2.38, 2.68, 17.03], [-9.52, -6.78, 17.0], [-7.12, -4.13, 6.56], [-9.49, -2.64, 6.58], [-7.14, -1.49, 6.58], [-9.49, -4.13, 8.66], [-7.14, -5.51, 8.69], [-7.09, -2.76, 8.69], [-8.31, -2.07, 10.79], [-5.92, -0.66, 10.79], [-10.71, -3.47, 10.79], [-5.93, -2.07, 12.91], [-8.33, -3.46, 12.9], [-5.89, -4.79, 12.91], [-7.12, -4.1, 15.02], [-9.48, -2.74, 15.0], [-7.16, -1.33, 15.04], [-4.75, -4.13, 17.33], [-7.22, -5.59, 17.04], [-7.19, -2.61, 17.09], [-3.49, 0.77, 36.64], [-5.63, -0.47, 35.47], [-3.49, 0.77, 33.88], [-5.62, -0.47, 32.38], [-3.49, 0.77, 30.78], [-5.63, -0.47, 29.59], [-3.49, 0.77, 26.8], [-5.63, -0.47, 25.61], [-3.49, 0.77, 24.01], [-5.64, -0.46, 22.5], [-3.55, 0.79, 20.91], [-5.64, -0.44, 19.67], [-7.76, -1.71, 36.64], [-9.9, -2.95, 35.47], [-7.76, -1.71, 33.88], [-9.89, -2.95, 32.38], [-7.76, -1.71, 30.78], [-9.89, -2.95, 29.59], [-7.76, -1.71, 26.8], [-9.89, -2.95, 25.61], [-7.76, -1.71, 24.01], [-9.88, -2.97, 22.51], [-7.74, -1.73, 20.91], [-9.87, -3.0, 19.71], [-4.43, -2.53, 36.64], [-6.57, -3.78, 35.47], [-4.42, -2.53, 33.88], [-6.56, -3.77, 32.38], [-4.43, -2.53, 30.78], [-6.56, -3.77, 29.59], [-4.42, -2.53, 26.8], [-6.56, -3.77, 25.61], [-4.43, -2.53, 24.01], [-6.55, -3.78, 22.5], [-4.44, -2.51, 20.9], [-6.53, -3.78, 19.68], [-0.16, -0.05, 36.64], [-2.3, -1.3, 35.47], [-0.15, -0.05, 33.88], [-2.29, -1.29, 32.38], [-0.16, -0.06, 30.78], [-2.29, -1.3, 29.59], [-0.16, -0.06, 26.8], [-2.29, -1.3, 25.61], [-0.16, -0.06, 24.01], [-2.3, -1.28, 22.51], [-0.17, -0.06, 20.94], [-2.32, -1.25, 19.72], [-8.7, -5.01, 36.64], [-1.36, 2.0, 35.47], [-8.69, -5.01, 33.88], [-1.36, 2.01, 32.38], [-8.69, -5.01, 30.78], [-1.36, 2.01, 29.59], [-8.69, -5.01, 26.8], [-1.36, 2.01, 25.61], [-8.69, -5.01, 24.01], [-1.36, 2.01, 22.54], [-8.65, -5.04, 20.9], [-1.38, 2.0, 19.82]], "relaxed_positions_A": [[-4.76, -0.0, 6.56], [-4.73, -2.64, 6.58], [-2.38, -1.49, 6.58], [-4.74, -4.13, 8.66], [-4.78, -1.38, 8.69], [-4.74, 1.38, 8.69], [-3.56, -2.07, 10.79], [-1.16, -0.66, 10.79], [-5.96, -3.47, 10.79], [-3.58, 2.06, 12.91], [-5.96, 0.66, 12.92], [-3.53, -0.68, 12.92], [-4.74, -0.04, 15.08], [-4.71, -2.8, 15.06], [-2.39, -1.42, 15.06], [-2.28, -0.03, 17.26], [-4.68, -1.57, 17.15], [-4.57, 1.42, 17.16], [-0.0, -0.0, 6.56], [-2.38, 1.49, 6.58], [-9.5, -5.62, 6.58], [-2.38, -0.0, 8.66], [-2.42, 2.75, 8.69], [-9.45, -6.89, 8.69], [-1.2, 2.07, 10.79], [-8.28, -4.79, 10.79], [-3.6, 0.66, 10.79], [-8.3, -6.19, 12.89], [-1.22, 0.67, 12.89], [-10.66, -4.8, 12.89], [-11.87, -4.12, 15.0], [-2.37, 1.36, 15.03], [-9.51, -5.47, 14.99], [-9.59, -4.09, 17.21], [-2.38, 2.68, 17.08], [-9.53, -6.75, 17.05], [-7.12, -4.13, 6.56], [-9.49, -2.64, 6.58], [-7.14, -1.49, 6.58], [-9.49, -4.13, 8.66], [-7.14, -5.51, 8.69], [-7.09, -2.76, 8.69], [-8.31, -2.07, 10.79], [-5.92, -0.66, 10.79], [-10.71, -3.47, 10.79], [-5.93, -2.07, 12.93], [-8.34, -3.46, 12.91], [-5.9, -4.79, 12.91], [-7.13, -4.1, 15.06], [-9.49, -2.72, 15.02], [-7.16, -1.34, 15.06], [-4.76, -4.14, 17.34], [-7.28, -5.59, 17.09], [-7.19, -2.58, 17.13], [-3.49, 0.76, 36.73], [-5.63, -0.48, 35.55], [-3.48, 0.76, 33.97], [-5.62, -0.48, 32.47], [-3.49, 0.76, 30.86], [-5.62, -0.48, 29.68], [-3.48, 0.76, 26.89], [-5.62, -0.48, 25.7], [-3.49, 0.76, 24.09], [-5.63, -0.46, 22.59], [-3.55, 0.81, 20.98], [-5.65, -0.43, 19.76], [-7.76, -1.72, 36.73], [-9.89, -2.96, 35.55], [-7.75, -1.71, 33.97], [-9.89, -2.95, 32.47], [-7.75, -1.72, 30.86], [-9.89, -2.96, 29.68], [-7.75, -1.72, 26.89], [-9.89, -2.96, 25.7], [-7.75, -1.72, 24.09], [-9.88, -2.97, 22.61], [-7.7, -1.74, 20.99], [-9.85, -3.01, 19.82], [-4.42, -2.54, 36.73], [-6.56, -3.79, 35.55], [-4.42, -2.54, 33.97], [-6.55, -3.78, 32.47], [-4.42, -2.54, 30.86], [-6.55, -3.78, 29.68], [-4.42, -2.54, 26.89], [-6.55, -3.78, 25.7], [-4.42, -2.54, 24.09], [-6.54, -3.79, 22.6], [-4.47, -2.49, 20.97], [-6.52, -3.8, 19.77], [-0.15, -0.06, 36.73], [-2.29, -1.31, 35.55], [-0.15, -0.06, 33.97], [-2.29, -1.3, 32.47], [-0.15, -0.06, 30.86], [-2.29, -1.3, 29.68], [-0.15, -0.06, 26.89], [-2.29, -1.3, 25.7], [-0.15, -0.06, 24.09], [-2.3, -1.28, 22.61], [-0.16, -0.08, 21.01], [-2.33, -1.25, 19.82], [-8.69, -5.02, 36.73], [-1.36, 2.0, 35.55], [-8.69, -5.02, 33.97], [-1.35, 2.0, 32.47], [-8.69, -5.02, 30.86], [-1.35, 2.0, 29.68], [-8.69, -5.02, 26.89], [-1.35, 2.0, 25.7], [-8.69, -5.02, 24.09], [-1.35, 2.0, 22.63], [-8.63, -5.07, 20.99], [-1.36, 1.99, 19.9]], "largest_force_eV_per_A": 0.066}, "run_times": ["structure search with the learned potential PET-MAD and D3 (114 atoms): 126 s on 16 vCPUs (Intel Xeon).", "r²SCAN+rVV10 relaxation of a slab in our DFT code, 3 runs (54 to 114 atoms): 33 to 281 s each on 16 vCPUs (AMD EPYC, Intel Xeon).", "r²SCAN+rVV10 single point of a slab in our DFT code, 3 runs (54 to 114 atoms): 72 to 267 s each on 16 vCPUs (AMD EPYC, Intel Xeon)."]}